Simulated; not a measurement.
{"material": "amorphous Y₀.₉Ti₀.₁O₀.₉₄N₀.₄ on monolayer WSe₂", "family": "amorphous insulators on monolayer channels", "design": {"channel": "WSe2", "host": "Y", "guest": "Ti", "share": 0.1, "nitrogen": 0.3}, "what": "one periodic stack of amorphous Y₀.₉Ti₀.₁O₀.₉₄N₀.₄ and monolayer WSe₂, with two interfaces", "formula": "Ti5W12Y45H8N21O50Se24", "method": "A stack is periodic, with one perfect trigonal prismatic sheet of 12 formula units between the two faces of a film of the insulator. The film was melted and quenched alone by the learned potential PET-MAD, with every mass set to 25 u, and four hydrogens on each face, which extra anions balance (two H₂O in an oxide). Restraints kept it within 21 Å, the anions apart, and each hydrogen on an anion near its face. That potential, with D3's dispersion, laid the sheet on the film and set the stack's height. Then r²SCAN+rVV10 relaxed its atoms for up to about eight steps at Γ, and r²SCAN at one other k-point lined up the sheet and the film's middle by the potentials at their atoms. The insulator's edges are medians over 6 cells of the glass alone, which PET-MAD quenched and r²SCAN relaxed. They are from PBE0 with 1/ε∞ of exact exchange, in one snapshot of PET-MAD's zero-point and 300 K vibrations. The sheet is cut from the 2H crystal, as r²SCAN+rVV10 relaxes that. Its edges are the free sheet's in HSE06, each moved as spin–orbit coupling moves r²SCAN's. The code is our DFT code, but for the crystal, the spin–orbit shifts and the glass's ε∞, which are VASP's.", "check_against_measurements": {"summary": "This method failed its check, against 20 barriers for holes by photoemission on MoS₂ and WS₂ of one or more layers. A change of insulator was 1.31 eV off (root mean square), where 0.5 was allowed and predicting no change gives 1.28. The values were 1.0 eV off, and the worst, one each of TiO₂ and ZnO, 2.5 eV. Three changes of channel on silica were 0.95 eV off, against 0.57. Six conduction edges by internal photoemission were from 0.4 eV too low to 1.4 eV too high. These figures are from before hydrogen was tethered to the anions in the melt. The channel's gap, which the barrier for electrons subtracts, is unchecked, as are the density, the permittivity and the bonds.", "properties": {}}, "caveats": ["The barriers rest on the dipoles of the film's faces, which the potential and the assumed amount of hydrogen set, and the standard errors leave that out. The potential feels no long-range field, and nothing keeps a film unpolarised. So a stack's barriers are for the film's middle, between faces whose own can differ by 2 eV. An insulator that is grown on a sheet may meet it quite differently, and its screening of the sheet's gap isn't included.", "A stack has a gap if r²SCAN gives it over 0.3 eV at its one k-point. The others are averaged in, and the mean is unsound if they are the majority.", "By our own rule, a cell is partly crystallised if its cations' strongest Bragg peak is over half a perfect crystal's. Glassy ones have 0.15 to 0.4 of it, and some lie between.", "The hybrid's gaps of these glasses can miss those of real films by about 2 eV either way. Silica's is 9.9 eV against a measured 8.9 (Afanas'ev and Stesmans, 2000).", "The quick quench leaves defects in some films, such as molecules of water, or silicon with under four anions."], "this_stack": {"electron_barrier_ev": 2.529, "hole_barrier_ev": -0.262, "r2scan_gap_at_one_k_point_ev": 0.414}, "mean_of_all_stacks": {"electron_barrier_ev": 2.295, "hole_barrier_ev": -0.026, "percent_with_a_gap": 100.0}, "partly_crystallised": false, "strongest_bragg_peak_of_the_cations": 0.356, "closest_pair_across_without_hydrogen": {"atoms": "Se–O", "angstrom": 2.99}, "hydrogens_on_no_anion": 0, "oxygens_with_two_or_more_hydrogens": 0, "quench_ps": 15.3, "structure_from_learned_potential": {"lattice_angstrom": [[11.424, 0.0, 0.0], [-5.712, 9.894, 0.0], [0.0, 0.0, 24.92]], "sites_fractional": [["W", 0.2059, 0.6765, 0.0661], ["Se", 0.8724, 0.3404, 0.9995], ["Se", 0.8719, 0.344, 0.1314], ["W", 0.3713, 0.0083, 0.0671], ["Se", 0.0406, 0.6779, 0.9989], ["Se", 0.0386, 0.6742, 0.1329], ["W", 0.2056, 0.1744, 0.0683], ["Se", 0.8736, 0.8434, 0.0015], ["Se", 0.8708, 0.8395, 0.1342], ["W", 0.3712, 0.5084, 0.067], ["Se", 0.0365, 0.1736, 0.004], ["Se", 0.0376, 0.1753, 0.135], ["W", 0.5375, 0.844, 0.0664], ["Se", 0.2057, 0.5081, 0.0], ["Se", 0.2051, 0.5101, 0.1336], ["W", 0.5377, 0.3411, 0.066], ["Se", 0.2047, 0.0093, 0.0003], ["Se", 0.2052, 0.0075, 0.1348], ["W", 0.7058, 0.6755, 0.0664], ["Se", 0.3692, 0.3405, 0.0001], ["Se", 0.3724, 0.3424, 0.1335], ["W", 0.8691, 0.0066, 0.0686], ["Se", 0.5383, 0.676, 0.0002], ["Se", 0.5387, 0.678, 0.1321], ["W", 0.7038, 0.1743, 0.0665], ["Se", 0.3721, 0.8435, 0.9989], ["Se", 0.3707, 0.8416, 0.1338], ["W", 0.8742, 0.5104, 0.0648], ["Se", 0.5376, 0.174, 0.9998], ["Se", 0.5383, 0.1762, 0.1336], ["W", 0.0397, 0.842, 0.0674], ["Se", 0.7046, 0.509, 0.9986], ["Se", 0.7084, 0.5077, 0.131], ["W", 0.0395, 0.3438, 0.0674], ["Se", 0.7061, 0.0083, 0.0002], ["Se", 0.7028, 0.0086, 0.1343], ["O", 0.2771, 0.5859, 0.2659], ["Y", 0.5974, 0.582, 0.3849], ["Y", 0.6144, 0.5459, 0.7104], ["Y", 0.0393, 0.0749, 0.2837], ["Y", 0.0644, 0.5152, 0.2837], ["Y", 0.0722, 0.9653, 0.7238], ["Y", 0.8453, 0.9841, 0.8174], ["Y", 0.787, 0.663, 0.8362], ["O", 0.6711, 0.3847, 0.7144], ["Y", 0.6529, 0.0234, 0.7233], ["O", 0.1471, 0.9869, 0.3328], ["O", 0.0218, 0.9453, 0.6353], ["Y", 0.4371, 0.9474, 0.8134], ["O", 0.4394, 0.3399, 0.6691], ["N", 0.0982, 0.3648, 0.5662], ["O", 0.8553, 0.0969, 0.4612], ["Y", 0.7199, 0.4669, 0.268], ["O", 0.2665, 0.051, 0.67], ["O", 0.7765, 0.6928, 0.6611], ["N", 0.2689, 0.7912, 0.4716], ["N", 0.9322, 0.0446, 0.3594], ["O", 0.2547, 0.5409, 0.4469], ["Y", 0.4505, 0.6844, 0.7784], ["O", 0.716, 0.2244, 0.5603], ["O", 0.5439, 0.1129, 0.6634], ["Y", 0.0675, 0.0124, 0.4146], ["O", 0.6268, 0.9209, 0.6471], ["O", 0.0202, 0.6002, 0.5092], ["Y", 0.9133, 0.2873, 0.6148], ["Y", 0.4186, 0.2218, 0.5021], ["N", 0.2271, 0.1827, 0.5596], ["Y", 0.8032, 0.4417, 0.5209], ["O", 0.7372, 0.1597, 0.3723], ["Y", 0.7948, 0.3394, 0.7697], ["O", 0.2705, 0.4826, 0.8022], ["Y", 0.0915, 0.7346, 0.7902], ["Y", 0.0781, 0.5978, 0.4242], ["N", 0.0836, 0.7536, 0.704], ["O", 0.9762, 0.9386, 0.4955], ["O", 0.9558, 0.8373, 0.8013], ["N", 0.8615, 0.0037, 0.7229], ["O", 0.8407, 0.2438, 0.6978], ["Y", 0.7469, 0.3767, 0.3851], ["O", 0.9455, 0.6042, 0.2614], ["O", 0.0182, 0.2793, 0.2879], ["O", 0.5821, 0.3964, 0.5555], ["Y", 0.4531, 0.7765, 0.4541], ["N", 0.1101, 0.8439, 0.5627], ["Y", 0.5884, 0.5814, 0.5271], ["Y", 0.6795, 0.7698, 0.2502], ["O", 0.8671, 0.0762, 0.5795], ["N", 0.9082, 0.2223, 0.7994], ["O", 0.1371, 0.2468, 0.4376], ["Y", 0.8143, 0.9057, 0.6388], ["N", 0.1149, 0.1631, 0.7718], ["Ti", 0.9925, 0.7714, 0.4969], ["N", 0.0382, 0.7886, 0.4231], ["N", 0.579, 0.2871, 0.3218], ["N", 0.3277, 0.7725, 0.594], ["O", 0.2588, 0.2436, 0.2754], ["O", 0.8875, 0.8537, 0.2705], ["O", 0.8569, 0.4643, 0.6104], ["O", 0.4051, 0.2983, 0.7889], ["N", 0.3798, 0.0469, 0.5592], ["Y", 0.2041, 0.5701, 0.539], ["Y", 0.6284, 0.3214, 0.6292], ["Y", 0.3604, 0.1951, 0.3367], ["N", 0.4341, 0.5773, 0.6992], ["N", 0.637, 0.7434, 0.446], ["Y", 0.6924, 0.1435, 0.4668], ["O", 0.114, 0.3019, 0.6783], ["Y", 0.277, 0.3603, 0.6127], ["Y", 0.2907, 0.367, 0.7382], ["N", 0.4887, 0.9045, 0.3849], ["Y", 0.6155, 0.1193, 0.2991], ["O", 0.6266, 0.6364, 0.7883], ["O", 0.7843, 0.8279, 0.8852], ["N", 0.7735, 0.5734, 0.3519], ["Y", 0.7019, 0.9189, 0.3674], ["O", 0.0792, 0.5094, 0.8843], ["O", 0.5892, 0.947, 0.5079], ["Y", 0.9553, 0.2422, 0.3878], ["O", 0.8118, 0.6463, 0.5145], ["Y", 0.0393, 0.1734, 0.5232], ["N", 0.2675, 0.9855, 0.7862], ["Ti", 0.2947, 0.4066, 0.4305], ["Ti", 0.2773, 0.8634, 0.541], ["Ti", 0.9755, 0.1904, 0.7325], ["O", 0.6292, 0.9344, 0.2775], ["Y", 0.2972, 0.8687, 0.6762], ["Y", 0.2425, 0.1382, 0.8314], ["Y", 0.5641, 0.02, 0.5878], ["O", 0.1806, 0.7136, 0.3429], ["O", 0.7857, 0.297, 0.2536], ["N", 0.4264, 0.8497, 0.7358], ["Y", 0.9726, 0.7509, 0.3242], ["O", 0.3674, 0.4077, 0.3647], ["O", 0.9729, 0.4427, 0.36], ["O", 0.8826, 0.5477, 0.8094], ["O", 0.5955, 0.1518, 0.7802], ["O", 0.281, 0.7379, 0.8367], ["O", 0.306, 0.11, 0.4231], ["O", 0.8803, 0.3608, 0.4548], ["O", 0.438, 0.4267, 0.4671], ["Y", 0.2829, 0.9078, 0.395], ["O", 0.6184, 0.2926, 0.4582], ["O", 0.3902, 0.5504, 0.5652], ["Y", 0.9537, 0.6914, 0.6316], ["O", 0.631, 0.9142, 0.8072], ["Ti", 0.1972, 0.0297, 0.5975], ["Y", 0.4072, 0.7808, 0.3076], ["Y", 0.474, 0.71, 0.6297], ["O", 0.0965, 0.1677, 0.8847], ["O", 0.3824, 0.9879, 0.2985], ["Y", 0.3728, 0.4676, 0.2771], ["Y", 0.448, 0.184, 0.729], ["N", 0.5489, 0.692, 0.3243], ["N", 0.5764, 0.5392, 0.2378], ["O", 0.6616, 0.7643, 0.5751], ["Y", 0.0932, 0.3478, 0.8467], ["Y", 0.7646, 0.9013, 0.5068], ["H", 0.5547, 0.4982, 0.2002], ["H", 0.3096, 0.9694, 0.2741], ["H", 0.9266, 0.2521, 0.2766], ["H", 0.8102, 0.2898, 0.217], ["H", 0.2299, 0.6627, 0.8616], ["H", 0.7107, 0.8143, 0.9081], ["H", 0.0069, 0.519, 0.8989], ["H", 0.0873, 0.1567, 0.9233]]}, "structure_after_r2scan": {"lattice_angstrom": [[11.424, 0.0, 0.0], [-5.712, 9.894, 0.0], [0.0, 0.0, 24.92]], "sites_fractional": [["W", 0.2431, 0.7238, 0.0599], ["Se", 0.9083, 0.3893, 0.9935], ["Se", 0.9102, 0.3923, 0.1278], ["W", 0.409, 0.0572, 0.0602], ["Se", 0.0766, 0.7237, 0.9925], ["Se", 0.0766, 0.7234, 0.1274], ["W", 0.2424, 0.2224, 0.0602], ["Se", 0.9103, 0.8907, 0.9936], ["Se", 0.9103, 0.8905, 0.1277], ["W", 0.4082, 0.5568, 0.0607], ["Se", 0.0765, 0.2273, 0.9951], ["Se", 0.0763, 0.224, 0.1277], ["W", 0.5765, 0.8917, 0.0605], ["Se", 0.2429, 0.557, 0.993], ["Se", 0.2427, 0.5585, 0.1279], ["W", 0.5761, 0.3908, 0.06], ["Se", 0.2425, 0.0566, 0.9926], ["Se", 0.2426, 0.0565, 0.1276], ["W", 0.7436, 0.7244, 0.0603], ["Se", 0.4088, 0.3906, 0.9931], ["Se", 0.4064, 0.3879, 0.1264], ["W", 0.9089, 0.0568, 0.0607], ["Se", 0.5753, 0.7236, 0.994], ["Se", 0.5765, 0.7248, 0.1274], ["W", 0.7429, 0.2237, 0.0611], ["Se", 0.4101, 0.8911, 0.993], ["Se", 0.409, 0.8906, 0.1274], ["W", 0.9104, 0.5573, 0.0598], ["Se", 0.5771, 0.2239, 0.9934], ["Se", 0.575, 0.2241, 0.1276], ["W", 0.0767, 0.8902, 0.0603], ["Se", 0.7432, 0.5581, 0.9927], ["Se", 0.7451, 0.5575, 0.1266], ["W", 0.0762, 0.3929, 0.0609], ["Se", 0.7434, 0.0578, 0.9933], ["Se", 0.743, 0.0568, 0.1282], ["O", 0.2724, 0.574, 0.2663], ["Y", 0.5909, 0.5719, 0.3874], ["Y", 0.6021, 0.5317, 0.712], ["Y", 0.0317, 0.066, 0.2868], ["Y", 0.0611, 0.5067, 0.2871], ["Y", 0.0595, 0.9501, 0.7241], ["Y", 0.8409, 0.9712, 0.8198], ["Y", 0.7787, 0.6497, 0.8372], ["O", 0.6597, 0.3714, 0.7184], ["Y", 0.6416, 0.0081, 0.7264], ["O", 0.1412, 0.978, 0.3336], ["O", 0.009, 0.9287, 0.6367], ["Y", 0.4277, 0.9327, 0.8166], ["O", 0.4264, 0.3253, 0.6746], ["N", 0.0905, 0.3538, 0.5687], ["O", 0.8485, 0.0897, 0.4637], ["Y", 0.7136, 0.4566, 0.2698], ["O", 0.2554, 0.038, 0.6718], ["O", 0.7618, 0.6772, 0.6613], ["N", 0.2636, 0.7826, 0.4734], ["N", 0.9235, 0.0326, 0.3618], ["O", 0.2482, 0.5308, 0.449], ["Y", 0.4378, 0.6684, 0.7806], ["O", 0.7076, 0.2129, 0.5631], ["O", 0.5321, 0.0983, 0.6662], ["Y", 0.0614, 0.0013, 0.4167], ["O", 0.6153, 0.9064, 0.6499], ["O", 0.0131, 0.5919, 0.511], ["Y", 0.9059, 0.2749, 0.6181], ["Y", 0.4104, 0.2112, 0.5051], ["N", 0.2205, 0.1723, 0.5626], ["Y", 0.7966, 0.4307, 0.5242], ["O", 0.7296, 0.1521, 0.3748], ["Y", 0.7842, 0.3246, 0.7726], ["O", 0.2584, 0.4655, 0.8063], ["Y", 0.0862, 0.7276, 0.7924], ["Y", 0.0722, 0.5886, 0.4266], ["N", 0.0719, 0.7432, 0.706], ["O", 0.9683, 0.9273, 0.4967], ["O", 0.9484, 0.8271, 0.8041], ["N", 0.8499, 0.9892, 0.725], ["O", 0.8266, 0.2288, 0.7003], ["Y", 0.7408, 0.3679, 0.3875], ["O", 0.9399, 0.5908, 0.2617], ["O", 0.0071, 0.2688, 0.2873], ["O", 0.5729, 0.3842, 0.56], ["Y", 0.4465, 0.7678, 0.4573], ["N", 0.0988, 0.8323, 0.5642], ["Y", 0.5799, 0.568, 0.531], ["Y", 0.6743, 0.7615, 0.2532], ["O", 0.859, 0.0652, 0.5819], ["N", 0.8976, 0.2106, 0.8015], ["O", 0.1309, 0.2366, 0.4399], ["Y", 0.8028, 0.8926, 0.6404], ["N", 0.0998, 0.1478, 0.7748], ["Ti", 0.9825, 0.7591, 0.498], ["N", 0.0312, 0.7785, 0.4239], ["N", 0.5715, 0.2779, 0.3236], ["N", 0.3167, 0.7596, 0.5968], ["O", 0.2525, 0.2366, 0.2768], ["O", 0.8852, 0.8472, 0.2689], ["O", 0.8494, 0.453, 0.6131], ["O", 0.3847, 0.2743, 0.7948], ["N", 0.3709, 0.0345, 0.5609], ["Y", 0.1961, 0.5578, 0.5414], ["Y", 0.6218, 0.3081, 0.633], ["Y", 0.353, 0.1871, 0.339], ["N", 0.4215, 0.5631, 0.7019], ["N", 0.6328, 0.7399, 0.4447], ["Y", 0.685, 0.1351, 0.4699], ["O", 0.1024, 0.2874, 0.6811], ["Y", 0.2682, 0.3492, 0.6167], ["Y", 0.2795, 0.3499, 0.7423], ["N", 0.4839, 0.8938, 0.3866], ["Y", 0.604, 0.1053, 0.3035], ["O", 0.6159, 0.6195, 0.7905], ["O", 0.7594, 0.8042, 0.8872], ["N", 0.7658, 0.5642, 0.3508], ["Y", 0.6934, 0.9047, 0.371], ["O", 0.0556, 0.4775, 0.8888], ["O", 0.5831, 0.9378, 0.5099], ["Y", 0.9462, 0.2317, 0.3913], ["O", 0.8018, 0.6341, 0.5152], ["Y", 0.032, 0.1633, 0.5257], ["N", 0.2561, 0.969, 0.7881], ["Ti", 0.288, 0.3965, 0.4328], ["Ti", 0.2657, 0.8504, 0.5431], ["Ti", 0.9634, 0.1762, 0.7344], ["O", 0.6148, 0.9199, 0.2756], ["Y", 0.2879, 0.8558, 0.679], ["Y", 0.2196, 0.1104, 0.8338], ["Y", 0.5544, 0.0069, 0.5903], ["O", 0.1739, 0.7011, 0.3438], ["O", 0.7655, 0.277, 0.2514], ["N", 0.4137, 0.835, 0.7393], ["Y", 0.9665, 0.7409, 0.3246], ["O", 0.3607, 0.3998, 0.3667], ["O", 0.9655, 0.4321, 0.3623], ["O", 0.8809, 0.5358, 0.8154], ["O", 0.5848, 0.1361, 0.7832], ["O", 0.2668, 0.7244, 0.842], ["O", 0.3006, 0.1005, 0.4248], ["O", 0.874, 0.3519, 0.4569], ["O", 0.4331, 0.4185, 0.4693], ["Y", 0.2772, 0.8979, 0.3973], ["O", 0.6134, 0.2864, 0.4609], ["O", 0.3814, 0.5374, 0.5681], ["Y", 0.9443, 0.6816, 0.6332], ["O", 0.6191, 0.8969, 0.812], ["Ti", 0.1876, 0.0168, 0.5997], ["Y", 0.4008, 0.7697, 0.3096], ["Y", 0.4629, 0.697, 0.6322], ["O", 0.0343, 0.1066, 0.8815], ["O", 0.3727, 0.9764, 0.3025], ["Y", 0.3721, 0.4604, 0.2788], ["Y", 0.4367, 0.1697, 0.7329], ["N", 0.5429, 0.6789, 0.325], ["N", 0.575, 0.534, 0.2342], ["O", 0.6503, 0.7544, 0.5756], ["Y", 0.0796, 0.3213, 0.8491], ["Y", 0.7578, 0.8914, 0.5083], ["H", 0.5555, 0.4848, 0.1983], ["H", 0.2907, 0.9563, 0.2838], ["H", 0.9137, 0.2412, 0.2786], ["H", 0.7968, 0.2654, 0.217], ["H", 0.2156, 0.6434, 0.8639], ["H", 0.6681, 0.7885, 0.8876], ["H", 0.984, 0.4931, 0.8762], ["H", 0.0131, 0.0794, 0.9184]]}, "definitions": "The barrier for holes is the channel's valence edge less the insulator's, and that for electrons is the insulator's conduction edge less the channel's. By our own rule, the glass's valence edge passes over one filled level for every 20 anions, which in oxides usually puts it 0.2 to 0.7 eV under the highest, and with nitrogen can put it further. Its conduction edge passes over up to as many empty levels that are spread over fewer than ten atoms.", "run_times": ["r²SCAN and HSE06 on the channel in our DFT code, 2 runs (3 to 12 atoms): 24 to 45 s each on 16 vCPUs (AMD EPYC, Intel Xeon).", "melt, quench and vibrations of the glass with PET-MAD, 6 runs (101 atoms): 1,977 to 2,449 s each on 4 vCPUs (AMD EPYC).", "r²SCAN relaxation of the glass in our DFT code, 6 runs (101 atoms): 224 to 475 s each on 16 vCPUs (AMD EPYC, Intel Xeon).", "levels of the glass in our DFT code, once with HSE06 and twice with dielectric-dependent PBE0, 6 runs (101 atoms): 258 to 420 s each on 16 vCPUs (AMD EPYC).", "melt and quench of the film with PET-MAD, 16 runs (129 atoms): 1,129 to 3,115 s each on 4 vCPUs (AMD EPYC, Intel Xeon).", "relaxation of the sheet on the film with PET-MAD and D3, 16 runs (165 atoms): 224 to 1,116 s each on 4 vCPUs (AMD EPYC, Intel Xeon).", "r²SCAN+rVV10 relaxation of the stack in our DFT code, 16 runs (165 atoms): 97 to 572 s each on 16 vCPUs (AMD EPYC, Intel Xeon)."]}